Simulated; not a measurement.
{"formula": "NbRh", "space_group": "P4/mmm", "property": "Raman spectrum", "method": {"name": "harmonic modes at Γ, from force constants by perturbation theory in r²SCAN", "program": "The DFT code, with our own scripts for the modes and their symmetries", "known_error": "In our tests on 8 metals, half of 23 measured Raman lines were met within 2.1%, but three were 13 to 15% off."}, "notes": ["The k-points can move a metal's low modes far: in our tests a denser mesh raised one by half in one metal, and made a large imaginary one real in another.", "Wavevectors q are in the reciprocal axes of the conventional cell."], "caution": "Some of these results are doubtful; see the notes after them.", "structure": {"cell": {"a": 2.849, "c": 3.851}, "sites": [["Nb", "1a", 0, 0, 0], ["Rh", "1d", 0.5, 0.5, 0.5]], "relaxed_in": "r²SCAN", "starting_structure": "a measured one from the Crystallography Open Database"}, "values": {"lines_allowed_by_symmetry": 0, "strongest_line_cm-1": null, "strongest_line_percent_of_area": null, "strongest_line_efficiency_1e-9_per_cm_per_sr": 0, "total_efficiency_1e-9_per_cm_per_sr": 0, "lines": [], "optical_modes_by_where_symmetry_allows_them": {"infrared": "A2u + Eu"}}, "ground_state": {"method": "r²SCAN", "program": "dft", "energy_above_hull_meV_per_atom": 0, "magnetic_order": "none"}, "notes_on_the_results": {"notes": ["There is no first-order Raman line. Weaker scattering by pairs of phonons isn't calculated.", "Its harmonic spectrum, by frozen waves, has a mode of 45i cm⁻¹ at q = (1/4, 0, 1/2), so the crystal may distort at 0 K, and all of this is for the undistorted structure."]}, "run_times": {"this_property": ["r²SCAN DFPT Γ-point phonons with their ground state (2 atoms, 6,144 k-points): 64 s on 16 vCPUs (Intel Xeon)."]}}